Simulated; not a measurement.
{"formula": "Ac3SiSe2", "space_group": "Immm", "property": "electric field gradients and quadrupole couplings", "method": {"name": "r²SCAN+rVV10", "program": "dft", "known_error": "In our tests on 74 crystals, 83 quadrupole couplings of various elements lay typically 10% from the measured ones, and within 25% four times in five, though small ones can be far off."}, "notes": ["The gradients are for atoms at rest. Vzz is the tensor's principal value of largest size. A site's number counts its element's sites in the structure's order.", "We haven't compared a gradient at Ac1 and Ac2 with measurement, so the known error doesn't cover it.", "The values leave out spin–orbit coupling."], "caution": "Some of these results are doubtful; see the notes after them.", "values": {"sites": {"Ac1": {"Vzz_1e21_V_per_m2": -26.0, "asymmetry": 0.04, "Vzz_axis": "along b (towards a neighbouring Si)"}, "Ac2": {"Vzz_1e21_V_per_m2": 9.19, "asymmetry": 0.59, "Vzz_axis": "along b (towards a neighbouring Se)"}, "Si": {"Vzz_1e21_V_per_m2": 1.07, "asymmetry": 0.72}, "Se": {"Vzz_1e21_V_per_m2": -1.55, "asymmetry": 0.76}}}, "structure": {"cell": {"a": 4.531, "b": 6.357, "c": 13.543}, "sites": [["Ac", "2a", 0, 0, 0], ["Ac", "4i", 0, 0, 0.3404], ["Si", "2d", 0.5, 0, 0.5], ["Se", "4j", 0.5, 0, 0.1677]], "relaxed_in": "r²SCAN+rVV10", "starting_structure": "a calculated one from the Alexandria database"}, "ground_state": {"method": "r²SCAN+rVV10", "program": "dft", "energy_above_hull_meV_per_atom": 0, "magnetic_order": "none"}, "notes_on_the_results": {"notes": ["At Si and Se, a coarser mesh of k-points may change the gradient by up to a quarter, or by 0.04 × 10²¹ V/m² where it is small."]}, "run_times": {"this_property": ["r²SCAN+rVV10 single point with electric field gradients, 2 runs (6 atoms): 26 s (960 k-points) and 38 s (1,944 k-points) on 16 vCPUs (Intel Xeon)."]}}